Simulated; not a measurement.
{"formula": "C15H22O2", "space_group": "P2_1", "property": "Bader charges", "method": {"name": "r²SCAN+rVV10, with Bader's analysis of the density", "program": "our DFT code", "known_error": "In our tests on over 100 crystals, our DFT code's and VASP's mean charges of an element differed by 0.01 e in the median, and by about 0.3 e at most, in perchlorates, where our DFT code's match a calculation with all the electrons."}, "notes": ["Sites are numbered by element in the order of the structure's list, and are given only where an element's atoms differ by 0.05 e or more.", "A Bader charge is not an oxidation state: in a salt it's usually smaller, and in an alloy it also counts how the atoms share the space.", "Our own script averages the atoms' charges, and gives any maximum of the density on a bond between two like atoms of a non-metal or metalloid to those atoms.", "The remaining notes are on the crystal's structure and ground state.", "In a crystal of molecules, the gap in r²SCAN+rVV10 was typically 35 to 45% narrower than by G₀W₀ in our tests."], "structure": {"cell": {"a": 8.366, "b": 6.346, "c": 12.389, "beta": 109.18}, "sites": [["C", "2a", 0.0347, 0.0014, 0.4365], ["C", "2a", 0.0445, 0.5701, 0.6868], ["C", "2a", 0.069, 0.1729, 0.1558], ["C", "2a", 0.0798, 0.7978, 0.2083], ["C", "2a", 0.0905, 0.0228, 0.2559], ["C", "2a", 0.1894, 0.7653, 0.1361], ["C", "2a", 0.191, 0.1377, 0.091], ["C", "2a", 0.2188, 0.9503, 0.4575], ["C", "2a", 0.228, 0.5, 0.7493], ["C", "2a", 0.2436, 0.9196, 0.0819], ["C", "2a", 0.2608, 0.0472, 0.3567], ["C", "2a", 0.2697, 0.2788, 0.7174], ["C", "2a", 0.321, 0.2747, 0.3827], ["C", "2a", 0.3541, 0.6557, 0.7291], ["C", "2a", 0.3503, 0.879, 0.0082], ["H", "2a", 0.0507, 0.2632, 0.8454], ["H", "2a", 0.0573, 0.6465, 0.9068], ["H", "2a", 0.046, 0.7429, 0.6781], ["H", "2a", 0.0738, 0.3382, 0.1813], ["H", "2a", 0.1112, 0.6808, 0.2771], ["H", "2a", 0.176, 0.1608, 0.7197], ["H", "2a", 0.2228, 0.6034, 0.1233], ["H", "2a", 0.2267, 0.372, 0.4028], ["H", "2a", 0.2252, 0.7776, 0.4572], ["H", "2a", 0.244, 0.5004, 0.8409], ["H", "2a", 0.2754, 0.2804, 0.6307], ["H", "2a", 0.2992, 0.0019, 0.5418], ["H", "2a", 0.2894, 0.9406, 0.9219], ["H", "2a", 0.3325, 0.8165, 0.7527], ["H", "2a", 0.3436, 0.6553, 0.639], ["H", "2a", 0.3517, 0.3469, 0.3118], ["H", "2a", 0.36, 0.9571, 0.3378], ["H", "2a", 0.3931, 0.2289, 0.7755], ["H", "2a", 0.3733, 0.7108, 0.0033], ["H", "2a", 0.4358, 0.2782, 0.4573], ["H", "2a", 0.4834, 0.6116, 0.7788], ["H", "2a", 0.4725, 0.9587, 0.0409], ["O", "2a", 0.0369, 0.4927, 0.4927], ["O", "2a", 0.2378, 0.2835, 0.0433]], "relaxed_in": "r²SCAN+rVV10", "starting_structure": "a measured one from the Crystallography Open Database"}, "values": {"mean_charges_e": {"C": 0.12, "H": 0.03, "O": -1.21}, "charges_of_unlike_sites_e": {"C1": 1.04, "C2": -0.04, "C3": -0.03, "C4": -0.01, "C5": 0.06, "C6": -0.09, "C7": 0.97, "C8": -0.06, "C9": 0.07, "C10": -0.04, "C11": 0.04, "C12": -0.02, "C13": -0.04, "C14": -0.01, "C15": -0.01, "H1": 0.06, "H2": 0.05, "H3": 0.05, "H4": 0.02, "H5": 0.01, "H6": 0.0, "H7": 0.1, "H8": 0.03, "H9": 0.06, "H10": 0.0, "H11": 0.01, "H12": 0.04, "H13": 0.02, "H14": 0.0, "H15": 0.01, "H16": 0.0, "H17": 0.0, "H18": 0.0, "H19": 0.03, "H20": 0.0, "H21": 0.0, "H22": 0.04}, "mean_basin_volumes_Å3": {"C": 8.3, "H": 6.5, "O": 17.9}}, "ground_state": {"method": "r²SCAN+rVV10", "program": "our DFT code", "energy_above_hull_meV_per_atom": 118, "magnetic_order": "none"}, "notes_on_the_results": {"notes": ["The basins leave out 2% of the cell, where the density is under 0.001 electrons per bohr³.", "The remaining notes are on the crystal's structure and ground state.", "Its volume ends 6% smaller than in the measured structure from which it began. The calculation leaves out thermal and zero-point expansion."]}, "run_times": {"this_property": ["Our DFT code, r²SCAN+rVV10 single point with Bader charges (78 atoms, 72 k-points): 45 s on 16 vCPUs (AMD EPYC)."]}}